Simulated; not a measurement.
{"formula": "Ba3Ca2Bi4", "space_group": "C2/m", "property": "orbital make-up of the electronic states", "method": {"name": "r²SCAN+rVV10, with Löwdin's projections of the states", "program": "our DFT code", "known_error": "In our tests on 61 crystals, our DFT code and VASP agreed within 0.05 eV on a centre and 1 point on a share nine times in ten, but another choice of orbitals often changes a share by 10 to 60% of itself, and typically moves a centre by 0.1 eV, or by 0.3 for an early metal's d and 0.7 for a metal's p."}, "notes": ["Our DFT code projects the states on free atoms' orbitals, made orthogonal by Löwdin's method, and our own script averages over energy, so counts and shares are approximate.", "A shell's centre is the mean energy of the middle 80% of its filled states, over all its element's atoms, and its marks are the means around their 10% and 90% points. Its count includes its share of the bonds, so a formally empty shell has one too.", "Energies are from the Fermi level, and states are counted down to −17 eV. A shell may have gaps between its marks, so its centre is a mean and needn't be a level. Weight in a distant band can pull a mark far out, and the centre too.", "Densities of states are of both spins, and are converged to about 5%, except beside narrow peaks and in dips. Those at the Fermi level are averaged over about 0.1 eV, so beside a steep edge they take in its tail.", "The rest of the states lies in shells that aren't named, such as most elements' outer s, or in no orbital, as between the atoms. Most metals' empty p shells aren't projected on, so their neighbours' counts and shares take in part of that weight.", "The empty d shells of Ba and Ca are projected on for the shares, and not for the counts.", "The d shells of Ba and Ca are wide enough to take in part of the neighbours' states, so their weight at the Fermi level can be too high.", "These states are calculated without spin–orbit coupling, which would split Ba 5p and Bi 6p."], "values": {"filled_shells": {"Ba 5p": {"electrons_per_atom": 6.0, "centre_eV": -13.6, "lower_mark_eV": -13.8, "upper_mark_eV": -13.5}, "Bi 6s": {"electrons_per_atom": 1.8, "centre_eV": -9.73, "lower_mark_eV": -10.8, "upper_mark_eV": -9.2}, "Bi 6p": {"electrons_per_atom": 4.6, "centre_eV": -1.15, "lower_mark_eV": -2.4, "upper_mark_eV": -0.3}}, "states_at_the_fermi_level_per_eV_per_atom": 0.25, "mean_states_per_eV_per_atom_in_ranges_from_the_fermi_level": {"−1.5 to 0 eV": 1.05, "−0.3 to 0 eV": 0.86, "0 to 0.3 eV": 0.09, "0 to 1.5 eV": 0.11}, "shares_at_the_fermi_level_percent": {"Bi 6p": 69, "Ba 5d": 16, "Ca 3d": 11, "Bi 6s": 1, "the rest": 3}, "states_at_the_fermi_level_per_eV_per_atom_of_its_element": {"Ba 5d": 0.12, "Ca 3d": 0.12, "Bi 6s": 0.007, "Bi 6p": 0.38}}, "structure": {"cell": {"a": 18.268, "b": 5.332, "c": 7.804, "beta": 108.86}, "sites": [["Ba", "2a", 0, 0, 0], ["Ba", "4i", 0.1372, 0, 0.5707], ["Ca", "4i", 0.3304, 0, 0.9946], ["Bi", "4i", 0.2147, 0, 0.2169], ["Bi", "4i", 0.4974, 0, 0.6932]], "relaxed_in": "r²SCAN+rVV10", "starting_structure": "a calculated one from the Alexandria database"}, "ground_state": {"method": "r²SCAN+rVV10", "program": "our DFT code", "energy_above_hull_meV_per_atom": 70, "magnetic_order": "none"}, "notes_on_the_results": {"notes": ["Within 1.5 eV of the Fermi level the density of states, per eV and atom and averaged over about 0.1 eV, is highest (1.60) at −0.80 eV. It stays above half of that from −1.33 to −0.12 eV. Within 1.5 eV of the Fermi level it is lowest (0.082) at +0.20 eV."]}, "run_times": {"this_property": ["Our DFT code, r²SCAN+rVV10 single point with density of states, 2 runs (9 atoms, 245 k-points, 1,521-point k-mesh for the density of states): 72 to 75 s each on 16 vCPUs (AMD EPYC).", "Of these, the runs added for the analysis of the shells (methods run: r²SCAN+rVV10) used 19 vCPU-minutes.", "Of these, the runs added for the analysis of the Fermi level (methods run: r²SCAN+rVV10) used 20 vCPU-minutes.", "A calculation may also rest on runs that weren't added for it."]}}